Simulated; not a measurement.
{"formula": "NH4BeF3", "space_group": "P2_1/c", "property": "band gap under pressure", "method": {"name": "r²SCAN+rVV10, from cells of slightly less and more volume with the shape and atoms relaxed, at 0 K", "program": "dft", "known_error": "In our tests of r²SCAN on nine mostly stiff crystals without moments, the gap's dE/d ln V was on average 1.0 eV from the measured one and its dE/dP 7 meV per GPa, though a soft crystal's error per GPa can be many times that."}, "notes": ["Its molecules, chains or layers are only weakly bound to one another, so the modulus, and any slope per GPa, is rough.", "The remaining notes are on the crystal's structure and ground state.", "The gap in r²SCAN+rVV10 is typically 20 to 30% too narrow, by our tests."], "caution": "Some of these results are doubtful; see the notes after them.", "values": {"gap_slope_with_pressure_meV_per_GPa": null, "gap_slope_with_log_volume_eV": null, "least_direct_gap_slope_with_log_volume_eV": null, "hydrostatic_bulk_modulus_GPa": 10.3}, "structure": {"cell": {"a": 5.699, "b": 4.561, "c": 13.392, "beta": 114.58}, "sites": [["N", "4e", 0.1692, 0.2243, 0.3993], ["H", "4e", 0.0571, 0.0397, 0.3885], ["H", "4e", 0.0606, 0.0874, 0.8867], ["H", "4e", 0.2574, 0.2183, 0.347], ["H", "4e", 0.3141, 0.2279, 0.4782], ["Be", "4e", 0.4162, 0.1569, 0.1787], ["F", "4e", 0.1277, 0.2213, 0.1298], ["F", "4e", 0.4507, 0.738, 0.3934], ["F", "4e", 0.4539, 0.6848, 0.7056]], "relaxed_in": "r²SCAN+rVV10", "starting_structure": "a measured one from the Crystallography Open Database"}, "ground_state": {"method": "r²SCAN+rVV10", "program": "dft", "energy_above_hull_meV_per_atom": 0, "band_gap_eV": 7.61, "magnetic_order": "none"}, "notes_on_the_results": {"notes": ["With 2% less and more volume (steps of 0.02 in ln V), and the shape and atoms relaxed, the pressure changes by +0.22 and −0.19 GPa, which is a bulk modulus of 10.3 GPa. Each 1% of volume changes a by 0.06%, b by 0.04% and c by 0.70%, and the angles too.", "The r²SCAN+rVV10 gap changes by +40 meV when squeezed and by −32 meV when stretched. Those make no single slope. The squeezed side alone gives a dE/d ln V of −2.00 eV and the stretched side −1.59, and neither counts as a result.", "The least direct gap changes by +38 meV when squeezed and by −28 meV when stretched. Those make no single slope. The squeezed side alone gives a dE/d ln V of −1.89 eV and the stretched side −1.38, and neither counts as a result.", "Its elastic constants didn't settle whether the structure is mechanically stable, and these results are for it with its symmetry kept.", "The remaining notes are on the crystal's structure and ground state.", "Its volume ends 7% smaller than in the measured structure from which it began. The calculation leaves out thermal and zero-point expansion.", "The crystal's relaxation began in space group Pc with 36 atoms in the primitive cell, and ended within 0.03 Å of the higher symmetry of space group P2_1/c."]}, "run_times": {"this_property": ["r²SCAN+rVV10 relaxation in a fixed cell, 9 runs (36 atoms, 120 k-points): from 14 s (1 step) to 60 s (7 steps) on 16 vCPUs, summing to 5.4 min.", "r²SCAN+rVV10 single point with band energies, 3 runs (36 atoms, 32 k-points, bands at 46 k-points): 12 to 17 s each on 16 vCPUs (AMD EPYC), summing to 42 s.", "Together these used 98 vCPU-minutes."]}}